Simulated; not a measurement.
{"formula": "Co6Al5Si", "space_group": "Cmmm", "property": "shifts of the vibrations at Γ with pressure", "method": {"name": "harmonic modes at Γ, from force constants by displacements in r²SCAN, in cells with 2% less and more volume, with the shape and atoms relaxed, in the same magnetic order", "program": "The DFT code, with our own scripts for the modes and their slopes", "known_error": "In our only test on a metal, Sb, the slope was nearly twice the measured one, while in 14 insulators without moments, half of 62 measured slopes, all under 10 cm⁻¹ per GPa, were met within 0.4."}, "notes": ["A Grüneisen parameter is −d ln ν/d ln V, and a slope is that times the frequency over the bulk modulus, both at zero pressure and 0 K.", "In our tests, two codes' Grüneisen parameters differed by up to 0.15 for lines above 170 cm⁻¹, and mostly by up to 0.4 for those from 90 to 150, and none under 90 was compared. For a line near 90 cm⁻¹ that pressure softens fast, they were −5.9 and −4.4.", "In our tests on 20 non-magnetic metals in r²SCAN, 1.5 times the k-points along each axis changed the highest line's Grüneisen parameter by 3% or less in 18, and by 10 and 14% in the other two.", "The k-points can move a metal's low modes far: in our tests a denser mesh raised one by half in one metal, and made a large imaginary one real in another.", "The remaining notes are on the crystal's structure and ground state.", "r²SCAN can give a metal moments that are too large, or that the real one lacks, and can choose the wrong order."], "caution": "Some of these results are doubtful; see the notes after them.", "values": {"highest_mode_slope_cm-1_per_GPa": 3.0, "highest_mode_gruneisen_parameter": 1.32, "least_gruneisen_parameter_of_modes_from_50_cm-1": 1.32, "modes": [{"frequency_cm-1": 169, "symmetry": "B1g", "allowed_in": "Raman", "gruneisen_parameter": 1.4, "slope_cm-1_per_GPa": 1.3, "kinetic_energy_and_motion": "Co 77%, Al 23%"}, {"frequency_cm-1": 169, "symmetry": "B3u", "allowed_in": "infrared", "gruneisen_parameter": 1.5, "slope_cm-1_per_GPa": 1.3, "kinetic_energy_and_motion": "Co 72%, Al 19%"}, {"frequency_cm-1": 197, "symmetry": "B3g", "allowed_in": "Raman", "gruneisen_parameter": 1.94, "slope_cm-1_per_GPa": 2.0, "kinetic_energy_and_motion": "Co 94%"}, {"frequency_cm-1": 203, "symmetry": "B2g", "allowed_in": "Raman", "gruneisen_parameter": 2.04, "slope_cm-1_per_GPa": 2.2, "kinetic_energy_and_motion": "Co 100%"}, {"frequency_cm-1": 204, "symmetry": "B1u", "allowed_in": "infrared", "gruneisen_parameter": 1.79, "slope_cm-1_per_GPa": 1.9, "kinetic_energy_and_motion": "Co 94%"}, {"frequency_cm-1": 222, "symmetry": "B3g", "allowed_in": "Raman", "gruneisen_parameter": 1.55, "slope_cm-1_per_GPa": 1.8, "kinetic_energy_and_motion": "Co 95%"}, {"frequency_cm-1": 225, "symmetry": "B1u", "allowed_in": "infrared", "gruneisen_parameter": 1.69, "slope_cm-1_per_GPa": 2.0, "kinetic_energy_and_motion": "Co 91%"}, {"frequency_cm-1": 232, "symmetry": "B2u", "allowed_in": "infrared", "gruneisen_parameter": 1.69, "slope_cm-1_per_GPa": 2.0, "kinetic_energy_and_motion": "Co 81%"}, {"frequency_cm-1": 232, "symmetry": "Ag", "allowed_in": "Raman", "gruneisen_parameter": 1.68, "slope_cm-1_per_GPa": 2.0, "kinetic_energy_and_motion": "Co 91%"}, {"frequency_cm-1": 234, "symmetry": "Ag", "allowed_in": "Raman", "gruneisen_parameter": 1.66, "slope_cm-1_per_GPa": 2.0, "kinetic_energy_and_motion": "Co 86%"}, {"frequency_cm-1": 241, "symmetry": "B2u", "allowed_in": "infrared", "gruneisen_parameter": 1.58, "slope_cm-1_per_GPa": 2.0, "kinetic_energy_and_motion": "Co 89%"}, {"frequency_cm-1": 243, "symmetry": "Au", "allowed_in": "neither Raman nor infrared", "gruneisen_parameter": 1.91, "slope_cm-1_per_GPa": 2.4, "kinetic_energy_and_motion": "Co 100%"}, {"frequency_cm-1": 244, "symmetry": "B2g", "allowed_in": "Raman", "gruneisen_parameter": 1.81, "slope_cm-1_per_GPa": 2.3, "kinetic_energy_and_motion": "Co 100%"}, {"frequency_cm-1": 244, "symmetry": "B3g", "allowed_in": "Raman", "gruneisen_parameter": 1.57, "slope_cm-1_per_GPa": 2.0, "kinetic_energy_and_motion": "Co 94%"}, {"frequency_cm-1": 280, "symmetry": "Ag", "allowed_in": "Raman", "gruneisen_parameter": 1.65, "slope_cm-1_per_GPa": 2.4, "kinetic_energy_and_motion": "Co 100%"}, {"frequency_cm-1": 293, "symmetry": "B1u", "allowed_in": "infrared", "gruneisen_parameter": 1.65, "slope_cm-1_per_GPa": 2.5, "kinetic_energy_and_motion": "Al 48%, Si 46%; stretches Co–Si"}, {"frequency_cm-1": 295, "symmetry": "B3u", "allowed_in": "infrared", "gruneisen_parameter": 1.72, "slope_cm-1_per_GPa": 2.6, "kinetic_energy_and_motion": "Si 50%, Al 49%; stretches Co–Si"}, {"frequency_cm-1": 300, "symmetry": "B2u", "allowed_in": "infrared", "gruneisen_parameter": 1.58, "slope_cm-1_per_GPa": 2.5, "kinetic_energy_and_motion": "Al 81%, Si 18%"}, {"frequency_cm-1": 304, "symmetry": "B3g", "allowed_in": "Raman", "gruneisen_parameter": 1.55, "slope_cm-1_per_GPa": 2.4, "kinetic_energy_and_motion": "Al 89%"}, {"frequency_cm-1": 324, "symmetry": "B3u", "allowed_in": "infrared", "gruneisen_parameter": 1.93, "slope_cm-1_per_GPa": 3.2, "kinetic_energy_and_motion": "Al 48%, Si 31%, Co 21%; stretches Co–Si"}, {"frequency_cm-1": 332, "symmetry": "B2u", "allowed_in": "infrared", "gruneisen_parameter": 1.92, "slope_cm-1_per_GPa": 3.3, "kinetic_energy_and_motion": "Si 42%, Al 30%, Co 28%; stretches Co–Si"}, {"frequency_cm-1": 337, "symmetry": "B1u", "allowed_in": "infrared", "gruneisen_parameter": 1.76, "slope_cm-1_per_GPa": 3.1, "kinetic_energy_and_motion": "Al 58%, Co 30%"}, {"frequency_cm-1": 346, "symmetry": "B3u", "allowed_in": "infrared", "gruneisen_parameter": 1.67, "slope_cm-1_per_GPa": 3.0, "kinetic_energy_and_motion": "Al 90%"}, {"frequency_cm-1": 357, "symmetry": "Ag", "allowed_in": "Raman", "gruneisen_parameter": 1.87, "slope_cm-1_per_GPa": 3.5, "kinetic_energy_and_motion": "Al 87%"}, {"frequency_cm-1": 360, "symmetry": "B2u", "allowed_in": "infrared", "gruneisen_parameter": 1.8, "slope_cm-1_per_GPa": 3.4, "kinetic_energy_and_motion": "Al 57%, Si 24%, Co 19%; stretches Co–Si"}, {"frequency_cm-1": 361, "symmetry": "B1g", "allowed_in": "Raman", "gruneisen_parameter": 1.57, "slope_cm-1_per_GPa": 3.0, "kinetic_energy_and_motion": "Al 99%"}, {"frequency_cm-1": 377, "symmetry": "B3u", "allowed_in": "infrared", "gruneisen_parameter": 1.82, "slope_cm-1_per_GPa": 3.6, "kinetic_energy_and_motion": "Al 68%, Co 29%"}, {"frequency_cm-1": 380, "symmetry": "Ag", "allowed_in": "Raman", "gruneisen_parameter": 1.68, "slope_cm-1_per_GPa": 3.3, "kinetic_energy_and_motion": "Al 90%"}, {"frequency_cm-1": 388, "symmetry": "B1u", "allowed_in": "infrared", "gruneisen_parameter": 1.65, "slope_cm-1_per_GPa": 3.3, "kinetic_energy_and_motion": "Al 65%, Si 23%"}, {"frequency_cm-1": 390, "symmetry": "B2u", "allowed_in": "infrared", "gruneisen_parameter": 1.57, "slope_cm-1_per_GPa": 3.2, "kinetic_energy_and_motion": "Al 85%"}, {"frequency_cm-1": 397, "symmetry": "B1g", "allowed_in": "Raman", "gruneisen_parameter": 1.72, "slope_cm-1_per_GPa": 3.5, "kinetic_energy_and_motion": "Al 77%, Co 23%"}, {"frequency_cm-1": 401, "symmetry": "B3g", "allowed_in": "Raman", "gruneisen_parameter": 1.58, "slope_cm-1_per_GPa": 3.3, "kinetic_energy_and_motion": "Al 93%"}, {"frequency_cm-1": 442, "symmetry": "B1u", "allowed_in": "infrared", "gruneisen_parameter": 1.32, "slope_cm-1_per_GPa": 3.0, "kinetic_energy_and_motion": "Al 90%"}], "bulk_modulus_GPa": 192, "percent_change_of_axes_for_1_percent_of_volume": {"a": 0.35, "b": 0.35, "c": 0.3}}, "structure": {"cell": {"a": 4.016, "b": 12.056, "c": 5.549}, "sites": [["Co", "4k", 0, 0, 0.2591], ["Co", "8n", 0, 0.3372, 0.2541], ["Al", "2b", 0.5, 0, 0], ["Al", "4i", 0, 0.1672, 0], ["Al", "4j", 0, 0.169, 0.5], ["Si", "2c", 0.5, 0, 0.5]], "relaxed_in": "r²SCAN", "starting_structure": "a calculated one from the Alexandria database"}, "ground_state": {"method": "r²SCAN", "program": "dft", "energy_above_hull_meV_per_atom": 0, "magnetic_order": "antiferromagnetic"}, "notes_on_the_results": {"notes": ["If it's really a metal, free electrons largely hide the infrared lines.", "A separate calculation of its harmonic spectrum, by frozen waves, found no imaginary mode at its own wavevectors."]}, "run_times": {"this_property": ["r²SCAN relaxation in a fixed cell, 6 runs (12 atoms, 648 k-points, spin-polarised): from 26 s (1 step) to 69 s (4 steps) on 16 vCPUs (AMD EPYC), summing to 4.8 min.", "r²SCAN finite-difference Γ-point phonons with their ground state, 3 runs (12 atoms, 648 k-points, spin-polarised): 24 to 27 min each on 16 vCPUs (AMD EPYC), summing to 75 min.", "Together these used 21 vCPU-hours."]}}